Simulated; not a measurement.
{"formula": "CaTaO2N", "space_group": "Pmc2_1", "property": "the gap and the moments in a hybrid functional", "method": {"name": "a hybrid functional, starting from the crystal as relaxed in r²SCAN", "program": "dft", "settings": {"hybrid": "r2SCANh"}, "run_in": "r²SCANh", "as_run": ["The DFT code calculated the crystal as relaxed in r²SCAN, with no atom moved, in r²SCANh, which has 10% exact exchange at every range, with the rest of exchange and correlation from r²SCAN."], "in_general": "Bands and any moments are made self-consistent in the hybrid from the ground state's magnetic order, with atoms held and without spin–orbit coupling. The less a crystal screens, the more exact exchange it needs. In our tests against 125 nonmagnetic solids' measured gaps, HSE06 was mostly nearer where PBE0 gave under 5 eV, which averaged 0.5 too wide. PBE0 was nearer above. Beyond 6.5 eV both fell short. The DFT code gives the levels and the moments, and our own scripts find the band edges among them.", "caveats": ["The real crystal has O and N mixed. This is an ordered model of it."]}, "notes": ["The DFT code calculated the crystal as relaxed in r²SCAN, with no atom moved, in r²SCANh, which has 10% exact exchange at every range, with the rest of exchange and correlation from r²SCAN."], "structure": {"cell": {"a": 7.788, "b": 5.559, "c": 5.667}, "sites": [["Ca", "2a", 0, 0.2352, 0], ["Ca", "2b", 0.5, 0.2565, 0.0825], ["Ta", "4c", 0.2543, 0.2645, 0.5469], ["O", "2a", 0, 0.329, 0.5475], ["O", "2b", 0.5, 0.1531, 0.5026], ["O", "4c", 0.2034, 0.0378, 0.2348], ["N", "4c", 0.2953, 0.4643, 0.8154]], "relaxed_in": "r²SCAN", "starting_structure": "a calculated one from the Materials Project"}, "values": {"band_gap_by_r²SCANh_in_eV": 2.63}, "notes_on_the_results": {"notes": ["Band gap (r²SCANh): 2.63 eV, indirect, from the zone-boundary point k = (0.5, 0, 0) to Γ. The least direct gap is 2.69 eV, at Γ. r²SCAN's own gap is 2.01 eV, and its least direct gap is 2.06 eV. Here k is in the reciprocal axes of the conventional cell."]}, "run_times": {"this_calculation": ["r²SCANh single point with band energies (20 atoms, 32 k-points, bands at 1 k-point): 49 s on 16 vCPUs (Intel Xeon)."]}}